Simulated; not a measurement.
{"material": "amorphous Ge₃₂Se₆₈", "nominal_atomic_percent": {"Ge": 32.0, "Se": 68.0}, "how_its_cells_were_made": "A learned potential (a NEP) cooled 6 melts of about 100 atoms (starting temperature 1200 K) at 0.7 K/ps, under 0.3 GPa, and another, PET-MAD, annealed them. VASP, in r²SCAN+rVV10 without spin, then relaxed each glass's atoms and volume at 0 K. The melts were cooled under a load, which was chosen to bring six trial glasses near their measured densities. So fast a quench leaves more disorder than a real glass has, and the composition may really crystallise or unmix.", "cell": "Number 2 of 6. One cell's values scatter about the glass's.", "atoms_in_the_cell": {"Ge": 32, "Se": 68}, "structure": {"method": "A learned potential's quench, last relaxed in r²SCAN+rVV10 by our DFT code.", "cubic_cell_side_angstrom": 14.525, "positions_angstrom": {"Ge": [[8.01, 8.38, 0.88], [3.08, 11.46, 1.98], [14.31, 6.37, 3.65], [2.52, 12.9, 8.7], [0.56, 4.25, 12.02], [5.18, 5.8, 0.58], [12.05, 2.15, 6.13], [1.01, 7.14, 11.03], [8.01, 4.42, 10.17], [8.08, 11.18, 7.67], [5.2, 4.36, 6.1], [11.62, 7.74, 1.53], [8.25, 10.04, 4.4], [1.84, 9.88, 8.82], [4.03, 13.4, 11.97], [9.99, 6.39, 12.83], [6.73, 11.31, 10.93], [4.69, 8.84, 0.42], [1.01, 14.04, 3.71], [5.39, 3.56, 2.47], [1.45, 7.69, 5.93], [0.92, 0.79, 13.02], [8.8, 14.18, 11.93], [4.61, 1.03, 4.88], [13.45, 0.95, 3.68], [8.89, 3.84, 6.79], [11.8, 8.19, 11.1], [14.08, 3.28, 0.89], [11.92, 13.69, 13.69], [5.55, 12.27, 3.65], [10.2, 1.52, 9.2], [12.0, 10.74, 0.36]], "Se": [[3.81, 7.71, 6.28], [13.49, 8.88, 0.6], [0.9, 11.72, 9.97], [1.25, 1.61, 0.68], [0.14, 5.25, 9.89], [4.88, 2.17, 6.95], [9.99, 12.12, 6.71], [6.81, 12.65, 8.97], [13.13, 3.96, 13.34], [0.14, 8.91, 7.51], [0.86, 12.19, 2.22], [11.86, 11.54, 12.67], [4.51, 11.08, 11.67], [14.24, 2.5, 5.33], [12.4, 1.93, 8.45], [2.51, 1.38, 3.75], [6.69, 9.96, 6.22], [10.42, 10.2, 5.42], [6.94, 1.16, 11.7], [2.04, 13.23, 13.25], [7.22, 9.0, 10.45], [9.32, 5.44, 8.47], [4.02, 3.74, 0.49], [5.49, 0.19, 13.27], [8.16, 12.02, 12.64], [10.16, 8.75, 12.7], [10.61, 5.82, 0.56], [10.27, 13.84, 10.08], [6.5, 10.3, 0.63], [14.02, 8.97, 11.42], [8.54, 1.59, 7.5], [12.29, 2.2, 1.98], [7.86, 5.57, 12.28], [7.9, 12.1, 3.3], [1.78, 2.3, 11.41], [11.18, 9.66, 9.3], [5.84, 3.92, 9.7], [13.27, 0.42, 12.19], [1.81, 6.04, 12.97], [0.78, 5.11, 1.89], [0.95, 8.45, 3.72], [10.81, 4.02, 5.42], [10.19, 9.72, 1.65], [2.9, 8.24, 10.18], [11.51, 0.19, 4.86], [0.4, 5.57, 5.81], [4.17, 10.34, 3.78], [8.05, 7.95, 3.37], [12.3, 12.9, 1.38], [7.37, 4.68, 5.22], [5.22, 13.44, 5.69], [4.5, 5.93, 7.76], [9.9, 0.37, 13.91], [11.53, 5.86, 11.09], [5.2, 7.26, 13.23], [6.27, 1.5, 3.21], [3.54, 11.03, 7.64], [3.91, 4.53, 4.09], [3.89, 14.46, 9.86], [2.7, 10.09, 0.08], [4.3, 7.31, 2.17], [0.76, 12.86, 5.73], [11.95, 6.81, 3.68], [4.54, 13.31, 1.77], [1.52, 14.49, 7.25], [8.91, 9.05, 8.79], [9.6, 2.81, 11.06], [7.17, 4.9, 1.59]]}}, "density": {"method": "The volume that VASP's r²SCAN+rVV10 gave after the learned potential's quench.", "known_error": "It was about 4% under the measured density in 32 chalcogenide glasses and films.", "g_per_cm3": 4.17}, "thermal_conductivity": {"method": "Calculated by the harmonic theory of Allen and Feldman, in r²SCAN+rVV10 without spin, by our plane-wave PAW DFT code. That relaxed the cell's atoms again at its volume, to 0.003 eV/Å, and found its force constants by perturbation theory, at 300 eV and Γ. They were interpolated to 4×4×4 wavevectors, with the long-ranged forces of the Born charges. A mode's diffusivity sums its couplings to the others by the heat flux, and we gave that sum's delta function a Gaussian's standard deviation of 0.42 meV, which is four spacings of the lower half of the modes. The modes have Bose–Einstein statistics, and the structure is frozen at every temperature. Anharmonicity, the long free paths of sound waves, any electrons' heat and a film's interfaces are left out.", "known_error": "It usually reads low, and it failed its check on changes. For about 35 chalcogenide glasses and films at room temperature, it gave a median of about 0.75 of the measured value, and 0.6 to 1.15 for eight in ten. Most bulk selenides read about 0.7, as did Ge₂Sb₂Te₅, the best-measured film, while one laboratory's films and two Te-rich glasses mostly read high. It followed the changes among bulk Ge–Ga–Se glasses, but among like tellurides it did worse than assuming none. Other temperatures are unchecked, and many such glasses soften or crystallise below 600 K.", "at_300_k_w_per_m_k": 0.168, "along_x_y_and_z_at_300_k_w_per_m_k": [0.164, 0.176, 0.163], "by_temperature_w_per_m_k": {"100 K": 0.144, "150 K": 0.156, "200 K": 0.162, "250 K": 0.166, "300 K": 0.168, "400 K": 0.17, "500 K": 0.17, "600 K": 0.171}}, "dielectric_response": {"method": "Perturbation theory in r²SCAN+rVV10 by our DFT code, on one shifted k-point, with the ions' part from the harmonic modes at Γ. One soft mode can dominate that part in a cell.", "known_error": "These weren't checked against measurements, and defect levels in a quenched cell's gap can inflate them. In 99 chalcogenide cells the electronic constant was a median 6% above that of a method in VASP, and the static one 9%.", "electronic_dielectric_constant": 6.32, "static_dielectric_constant": 8.95, "mean_born_charges_e": {"Ge": 2.42, "Se": -1.14}}, "run_times": ["r²SCAN+rVV10 relaxation, perturbation theory with a field and Allen–Feldman sums in our DFT code (100 atoms): 931 s on 16 vCPUs (AMD EPYC)."]}